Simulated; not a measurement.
{"formula": "LiSrEuTeO6", "space_group": "Pc", "property": "magnetic ground state among collinear orders", "method": {"name": "r²SCAN", "program": "dft", "known_error": "On compounds whose moments are Eu's in our tests, it told rightly whether a magnet has a net moment or is an antiferromagnet in 40 of 65, gave a net moment to 25 of the 51 antiferromagnets, and gave moments to all 6 that have no magnetic order. Its competing phases and elements may have used any of our builds. Put on one zero, their energies agreed within 0.13 meV per atom in nine of ten, but about one magnetic run in fifty ended in another state."}, "notes": ["The moments are spins alone, and a site's is that within a sphere whose radius is about 0.4 of its atom's shortest bond.", "A label such as O1 counts that element's sites, in the structure's order.", "The values with spin–orbit coupling rest on a further run, with no atom moved and the spins started along c. All the others leave it out.", "r²SCAN puts Eu's filled 4f levels too high, which narrows the gap of a compound of divalent Eu or closes it, and its volume can be 5% too small. It also binds trivalent Eu too weakly, by about 0.6 eV for each Eu atom beyond its usual error, in our test against measurement.", "Beside the open 4f shell of trivalent Ce, Eu or Yb, the gap in r²SCAN usually opens at the 4f levels, and was 4 to 8 times too narrow in our tests on five oxides."], "caution": "Some of these results are doubtful; see the notes after them.", "values": {"magnetic_order": "ferromagnetic", "kind_of_order_is_decided_in_this_method": true, "net_moment_μB_per_formula_unit": 6.0, "magnetisation_T": 0.57, "site_moments_μB": {"Eu": 6.01, "O1": -0.03, "O3": -0.04, "O6": -0.04}, "with_spin_orbit": {"sizes_of_spin_moments_μB": {"Eu": 5.97}, "net_spin_moment_μB_per_formula_unit": 5.97}, "without_it_on_the_same_k_points": {"sizes_of_spin_moments_μB": {"Eu": 6.01}, "net_spin_moment_μB_per_formula_unit": 6.0}, "list_of_orders": [{"order": "parallel spins", "energy_meV_per_magnetic_atom": 0}, {"order": "spins opposed in none of the Eu–Eu pairs at 5.28 Å, none at 5.30 Å and all at 5.69 Å", "energy_meV_per_magnetic_atom": 1.1}, {"order": "spins opposed in half of the Eu–Eu pairs at 5.28 Å, half at 5.30 Å and none at 5.69 Å", "energy_meV_per_magnetic_atom": 2.6}, {"order": "spins opposed in half of the Eu–Eu pairs at 5.28 Å, half at 5.30 Å and all at 5.69 Å", "energy_meV_per_magnetic_atom": 3.0}, {"order": "spins opposed in all of the Eu–Eu pairs at 5.28 Å, all at 5.30 Å and all at 5.69 Å", "energy_meV_per_magnetic_atom": 5.0}]}, "structure": {"cell": {"a": 5.553, "b": 5.685, "c": 9.576, "beta": 125.14}, "sites": [["Li", "2a", 0, 0.2418, 0], ["Sr", "2a", 0.2435, 0.7857, 0.2512], ["Eu", "2a", 0.7587, 0.3052, 0.255], ["Te", "2a", 0.4992, 0.2453, 0.5], ["O", "2a", 0.1668, 0.0661, 0.4544], ["O", "2a", 0.2645, 0.4808, 0.9624], ["O", "2a", 0.3546, 0.2271, 0.2619], ["O", "2a", 0.6785, 0.2798, 0.74], ["O", "2a", 0.721, 0.0408, 0.0473], ["O", "2a", 0.8056, 0.4433, 0.5278]], "relaxed_in": "r²SCAN", "starting_structure": "a calculated one from the Materials Project"}, "ground_state": {"method": "r²SCAN", "program": "dft", "energy_above_hull_meV_per_atom": 23}, "notes_on_the_results": {"notes": ["By their coarse meshes of k-points, the list's energies can be several meV off.", "Its Eu has a moment of about 6 μB, which marks it as trivalent, or nearly so. The real trivalent ion has no moment in its ground state, since its orbital moment, which is left out here, cancels its spin. r²SCAN also puts its one empty majority-spin 4f level at or just above the Fermi level, which closes any real gap or makes it far too narrow.", "The pairs that O bridges at over 140° are Eu–O–Eu at 5.28 Å (163°) and 5.30 Å (161°).", "This is the lowest state found from 13 collinear starts. The list's distances and energies, per Eu, are from rougher runs with fewer k-points, on the structure relaxed from parallel spins. With the full k-points, and relaxed only where that promised a gain, the best other state lies 1.1 meV per Eu higher. The list leaves out further states, from +3.3 up."]}}